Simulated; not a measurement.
{"formula": "Y2IrSb", "space_group": "Amm2", "property": "relaxed structure and formation energy", "method": {"name": "r²SCAN", "program": "our DFT code", "known_error": "On compounds other than oxides and halides in our tests, it missed measured formation enthalpies by 0.06 eV per atom and volumes by 1.6% on average. Its competing phases and elements may have used any of our builds. Put on one zero, their energies agreed within 0.13 meV per atom in nine of ten, but about one magnetic run in fifty ended in another state."}, "notes": ["A learned potential took the relaxation's first steps, and DFT finished it. No distortion of lower symmetry was looked for, except any that an order of spins or orbitals brings, so the crystal may be unstable against one.", "The values with spin–orbit coupling rest on a further run, with no atom moved. All the others leave it out. In our tests on six compounds, our DFT code and VASP differed by 0.01 eV per atom on average in the coupling's effect on the formation energy.", "The hull is built from a list of measured and predicted phases of these elements, in the same method. Most of those were relaxed by a learned potential and then loosely by DFT, which in a few left the potential's cell as it was.", "In our tests the cohesive energies of 22 transition metals missed by 0.4 eV per atom on average, and a compound carries its elements' errors in proportion.", "The states at the Fermi level are averaged over about 0.1 eV.", "A label such as Y1 counts that element's sites, in the structure's order.", "The formation energy is relative to hcp Y (ferromagnetic in r²SCAN, unlike the real metal; the moments lower that metal by about 40 meV per Y atom), fcc Ir and rhombohedral Sb.", "Our list of phases has no other structure of this formula, so none was compared."], "values": {"formation_energy_eV_per_atom": -1.02, "energy_above_hull_meV_per_atom": 111, "cohesive_energy_eV_per_atom": 5.5, "band_gap_eV": 0.0, "states_at_fermi_level_per_eV_per_atom": 0.34, "unenhanced_sommerfeld_coefficient_mJ_per_K2_per_mol_of_atoms": 0.79, "density_g_per_cm3": 8.41, "volume_Å3_per_atom": 24.27, "magnetic_order": "none", "formation_energy_with_spin_orbit_eV_per_atom": -1.005, "band_gap_with_spin_orbit_eV": 0.0, "states_at_fermi_level_with_spin_orbit_per_eV_per_atom": 0.38, "dimensions_of_bonding": 3, "is_polar": true, "nearest_neighbours_Å": {"Y–Ir": 2.82, "Ir–Sb": 2.87}, "neighbours": {"Y1": "3 Ir (1 at 2.82 and 2 at 3.42 Å), 4 Sb at 3.07 Å and 4 Y at 3.76 Å", "Y2": "4 Ir at 2.99 Å, 3 Sb (2 at 3.14 and 1 at 3.18 Å) and 4 Y at 3.76 Å", "Ir": "7 Y (1 at 2.82, 4 at 2.99 and 2 at 3.42 Å) and 2 Sb at 2.87 Å", "Sb": "2 Ir at 2.87 Å and 7 Y (4 at 3.07, 2 at 3.14 and 1 at 3.18 Å)"}, "lowest_mixture_of_other_formulas": [{"formula": "YSb", "space_group": "Fm-3m", "share_of_atoms": 0.5, "formation_energy_eV_per_atom": -1.399, "structure_is_from": "the Materials Project"}, {"formula": "Y4Ir3", "space_group": "R-3m", "share_of_atoms": 0.35, "formation_energy_eV_per_atom": -0.859, "structure_is_from": "Alexandria"}, {"formula": "YIr2", "space_group": "Fd-3m", "share_of_atoms": 0.15, "formation_energy_eV_per_atom": -0.872, "structure_is_from": "the Materials Project"}], "energy_above_that_mixture_meV_per_atom": 111}, "structure": {"cell": {"a": 4.285, "b": 4.061, "c": 11.156}, "sites": [["Y", "2a", 0, 0, 0], ["Y", "2b", 0.5, 0, 0.291], ["Ir", "2a", 0, 0, 0.747], ["Sb", "2b", 0.5, 0, 0.576]], "relaxed_in": "r²SCAN", "before_relaxation": {"source": "a calculated one from the Alexandria database", "space_group": "Amm2", "cell": {"a": 4.299, "b": 4.07, "c": 11.191}, "sites": [["Y", "2a", 0, 0, 0], ["Y", "2b", 0.5, 0, 0.2917], ["Ir", "2a", 0, 0, 0.7455], ["Sb", "2b", 0.5, 0, 0.5759]]}}, "notes_on_the_results": {"notes": ["No lower state came from starting with parallel or opposed spins."]}, "run_times": {"relaxation_and_ground_state": ["The learned potential PET-MAD, first guess at the structure, which DFT may not use (4 atoms): 13 s on 4 vCPUs (Intel Xeon).", "Our DFT code, r²SCAN single point, 8 runs: from 8 s (4 atoms, 320 k-points, light settings) to 39 s (8 atoms, 160 k-points, spin-polarised, light settings) on 4 vCPUs (Intel Xeon), summing to 2.8 min.", "Our DFT code, r²SCAN single point, 2 runs (8 atoms, 192 k-points, spin-polarised, light settings): 20 to 21 s each on 16 vCPUs (Intel Xeon).", "Our DFT code, r²SCAN relaxation (4 atoms, 420 k-points, 6 steps): 35 s on 4 vCPUs (Intel Xeon).", "Our DFT code, r²SCAN relaxation (4 atoms, 2,112 k-points, 6 steps): 39 s on 16 vCPUs (Intel Xeon).", "Our DFT code, r²SCAN single point with band energies (4 atoms, 480 k-points, bands at 358 k-points): 26 s on 4 vCPUs (Intel Xeon).", "Our DFT code, r²SCAN single point with density of states (4 atoms, 1,890 k-points): 15 s on 16 vCPUs (Intel Xeon).", "Our DFT code, r²SCAN+SOC single point with density of states (4 atoms, 1,890 k-points): 62 s on 16 vCPUs (Intel Xeon).", "Together these used 58 vCPU-minutes."]}}